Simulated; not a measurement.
{"formula": "PdCuAuGa", "space_group": "Pmmm", "property": "Bader charges", "method": {"name": "r²SCAN, with Bader's analysis of the density", "program": "our DFT code", "known_error": "In our tests on over 100 crystals, our DFT code's and VASP's mean charges of an element differed by 0.01 e in the median, and by about 0.3 e at most, in perchlorates, where our DFT code's match a calculation with all the electrons."}, "notes": ["A Bader charge is not an oxidation state: in a salt it's usually smaller, and in an alloy it also counts how the atoms share the space.", "Our own script averages the atoms' charges, and gives any maximum of the density on a bond between two like atoms of a non-metal or metalloid to those atoms.", "Electrons between the atoms, as in an electride, count as an atom's unless the density has a maximum there.", "The values leave out spin–orbit coupling."], "values": {"mean_charges_e": {"Pd": -0.33, "Cu": 0.27, "Au": -0.58, "Ga": 0.64}, "mean_basin_volumes_Å3": {"Pd": 16.2, "Cu": 11.3, "Au": 18.6, "Ga": 12.1}}, "structure": {"cell": {"a": 3.638, "b": 3.912, "c": 4.092}, "sites": [["Pd", "1a", 0, 0, 0], ["Cu", "1d", 0.5, 0, 0.5], ["Au", "1g", 0, 0.5, 0.5], ["Ga", "1f", 0.5, 0.5, 0]], "relaxed_in": "r²SCAN", "starting_structure": "a calculated one from the Alexandria database"}, "ground_state": {"method": "r²SCAN", "program": "our DFT code", "energy_above_hull_meV_per_atom": 69, "magnetic_order": "none"}, "run_times": {"this_property": ["Our DFT code, r²SCAN single point with Bader charges (4 atoms, 3,432 k-points): 29 s on 4 vCPUs (AMD EPYC)."]}}